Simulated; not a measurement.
{"formula": "GeF4", "space_group": "I4/mmm", "property": "Bader charges", "method": {"name": "r²SCAN+rVV10, with Bader's analysis of the density", "program": "our DFT code", "known_error": "In our tests on over 100 crystals, our DFT code's and VASP's mean charges of an element differed by 0.01 e in the median, and by about 0.3 e at most, in perchlorates, where our DFT code's match a calculation with all the electrons."}, "notes": ["Sites are numbered by element in the order of the structure's list, and are given only where an element's atoms differ by 0.05 e or more.", "A Bader charge is not an oxidation state: in a salt it's usually smaller, and in an alloy it also counts how the atoms share the space.", "Our own script averages the atoms' charges, and gives any maximum of the density on a bond between two like atoms of a non-metal or metalloid to those atoms.", "The remaining notes are on the crystal's structure and ground state.", "The gap of a halide in r²SCAN+rVV10 is typically 25 to 35% too narrow, by our tests."], "structure": {"cell": {"a": 3.763, "c": 7.856}, "sites": [["Ge", "2a", 0, 0, 0], ["F", "4c", 0, 0.5, 0], ["F", "4e", 0, 0, 0.2158]], "relaxed_in": "r²SCAN+rVV10", "starting_structure": "a calculated one from the Alexandria database"}, "values": {"mean_charges_e": {"Ge": 2.82, "F": -0.71}, "charges_of_unlike_sites_e": {"F1": -0.74, "F2": -0.67}, "mean_basin_volumes_Å3": {"Ge": 5.6, "F": 12.5}}, "ground_state": {"method": "r²SCAN+rVV10", "program": "our DFT code", "energy_above_hull_meV_per_atom": 18, "magnetic_order": "none"}, "notes_on_the_results": {"notes": ["The remaining notes are on the crystal's structure and ground state.", "The crystal lies 18 meV per atom above another structure of this formula, one from our own calculations in space group Cmce."]}, "run_times": {"this_property": ["Our DFT code, r²SCAN+rVV10 single point with Bader charges (5 atoms, 800 k-points): 8 s on 4 vCPUs (Intel Xeon)."]}}